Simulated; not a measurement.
{"formula": "VW2Al", "space_group": "P4_2/mmc", "property": "orbital make-up of the electronic states", "method": {"name": "r²SCAN, with Löwdin's projections of the states", "program": "our DFT code", "known_error": "In our tests on 61 crystals, our DFT code and VASP agreed within 0.05 eV on a centre and 1 point on a share nine times in ten, but another choice of orbitals often changes a share by 10 to 60% of itself, and typically moves a centre by 0.1 eV, or by 0.3 for an early metal's d and 0.7 for a metal's p."}, "notes": ["Our DFT code projects the states on free atoms' orbitals, made orthogonal by Löwdin's method, and our own script averages over energy, so counts and shares are approximate.", "A shell's centre is the mean energy of the middle 80% of its filled states, over all its element's atoms, and its marks are the means around their 10% and 90% points. Its count includes its share of the bonds, so a formally empty shell has one too.", "Energies are from the Fermi level, and states are counted down to −17 eV. A shell may have gaps between its marks, so its centre is a mean and needn't be a level. Weight in a distant band can pull a mark far out, and the centre too.", "Densities of states are of both spins, and are converged to about 5%, except beside narrow peaks and in dips. Those at the Fermi level are averaged over about 0.1 eV, so beside a steep edge they take in its tail.", "The rest of the states lies in shells that aren't named, such as most elements' outer s, or in no orbital, as between the atoms. Most metals' empty p shells aren't projected on, so their neighbours' counts and shares take in part of that weight.", "These states are calculated without spin–orbit coupling, which would split W 5d."], "structure": {"cell": {"a": 4.968, "c": 4.814}, "sites": [["V", "2e", 0, 0, 0.25], ["W", "4k", 0.2493, 0.5, 0.5], ["Al", "2c", 0, 0.5, 0]], "relaxed_in": "r²SCAN", "starting_structure": "a calculated one from the Open Quantum Materials Database"}, "values": {"filled_shells": {"V 3d": {"electrons_per_atom": 3.9, "centre_eV": -1.35, "lower_mark_eV": -3.3, "upper_mark_eV": -0.3}, "W 5d": {"electrons_per_atom": 5.1, "centre_eV": -2.44, "lower_mark_eV": -4.9, "upper_mark_eV": -0.5}, "Al 3p": {"electrons_per_atom": 2.4, "centre_eV": -3.07, "lower_mark_eV": -5.8, "upper_mark_eV": -0.8}}, "states_at_the_fermi_level_per_eV_per_atom": 0.39, "mean_states_per_eV_per_atom_in_ranges_from_the_fermi_level": {"−1.5 to 0 eV": 1.03, "−0.3 to 0 eV": 0.83, "0 to 0.3 eV": 0.26, "0 to 1.5 eV": 0.45}, "shares_at_the_fermi_level_percent": {"V 3d": 53, "W 5d": 35, "Al 3p": 6, "the rest": 6}, "states_at_the_fermi_level_per_eV_per_atom_of_its_element": {"V 3d": 0.83, "W 5d": 0.27, "Al 3p": 0.095}}, "ground_state": {"method": "r²SCAN", "program": "our DFT code", "energy_above_hull_meV_per_atom": 40, "magnetic_order": "none"}, "notes_on_the_results": {"notes": ["Within 1.5 eV of the Fermi level the density of states, per eV and atom and averaged over about 0.1 eV, is highest (1.51) at −0.60 eV. It stays above half of that from −1.13 to −0.12 eV. Within 1.5 eV of the Fermi level it is lowest (0.25) at +0.20 eV.", "The remaining notes are on the crystal's structure and ground state.", "Another structure of this formula, one from OQMD in space group Ama2, lies 22 meV per atom below the crystal."]}, "run_times": {"this_property": ["Our DFT code, r²SCAN single point with density of states (8 atoms, 392 k-points, 2,366-point k-mesh for the density of states): 39 s on 4 vCPUs (Intel Xeon)."]}}